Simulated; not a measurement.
{"formula": "Ag2InGaSe4", "space_group": "I-4", "property": "point defect", "of": {"defect": "Ag on In's site"}, "method": {"name": "HSE06 supercell at one k-point, with the atoms held where r²SCAN+rVV10 left them after a search in PBEsol, and corrected for its size", "program": "VASP 6.6.1, with our DFT code for the band gap and the permittivities, and pydefect 0.10.1 for the correction"}, "notes": ["Charges from +4 to −4 were calculated, in a supercell of 48 atoms whose images lie 11.1 Å apart. There, at one mean-value k-point, away from Γ, VASP relaxed 29 defect structures with PBEsol, and then, with r²SCAN+rVV10, the best at each charge that the defect held. A relaxation stops, often at its first step in the second functional, once it is predicted to gain under 4 meV more in the first or 8 meV in the second, and that gain is counted. One that runs out of steps may have up to 50 meV left. The size correction (after Kumagai and Oba) uses a static permittivity of 10.7 to 11.0 by axis.", "VASP then ran HSE06 on four of the defect's structures and on the perfect cell, with the atoms held. Those are the states that were stable in r²SCAN or might become so, with any other spin that lay lowest in PBEsol but that neither of the two could hold, and the hybrid hasn't tested any other charge. The valence-band top is the perfect cell's highest level, moved by r²SCAN's step from its k-point to the true top, and the gap of 1.2 eV is HSE06's by our DFT code.", "Where Ag has a partly filled d or f shell, its levels are less sure, since its structures and spins come from semilocal functionals, and a hybrid too can misplace such a shell.", "Each charge's spin was chosen at a k-point that splits degenerate levels, and in PBEsol unless another came close there, so a higher one may be the true one. Only the nearest neighbours are listed, so longer bonds may be left out.", "The remaining notes are on the crystal's structure and ground state.", "r²SCAN+rVV10 puts Cu's and Ag's filled d levels too high, so such a compound's gap is typically 0.6 to 1.1 eV too narrow, and can close."], "caution": "Some of these results are doubtful; see the notes after them.", "values": {"host_band_gap_eV": 1.18, "stable_charges": [0, -1, -2], "transition_levels": [{"charges": "0/-1", "above_valence_band_eV": null, "below_conduction_band_eV": null}, {"charges": "-1/-2", "above_valence_band_eV": 0.82, "below_conduction_band_eV": 0.36}]}, "structure": {"cell": {"a": 6.048, "c": 11.377}, "sites": [["Ag", "2a", 0, 0, 0], ["Ag", "2c", 0, 0.5, 0.25], ["In", "2b", 0, 0, 0.5], ["Ga", "2d", 0, 0.5, 0.75], ["Se", "8g", 0.2316, 0.2643, 0.6312]], "relaxed_in": "r²SCAN+rVV10", "starting_structure": "a calculated one from the Materials Project"}, "ground_state": {"method": "r²SCAN+rVV10", "program": "our DFT code", "energy_above_hull_meV_per_atom": 1, "magnetic_order": "none"}, "notes_on_the_results": {"notes": ["A carrier that is widely spread in r²SCAN isn't shown to be localised in the hybrid. In so small a cell its exchange with itself and the size correction then make its level too deep, so that isn't settled. In our tests such acceptors came out 0.15 to 0.35 eV deeper than measured.", "As the Fermi level rises through the gap, the defect's charge goes from 0 to −1, then −2. (0/−1) isn't settled, and came out 0.38 eV above the valence-band top and 0.80 eV below the conduction-band bottom. (−1/−2) lies 0.82 eV above the valence-band top and 0.36 eV below the conduction-band bottom. No positive state was found to be stable in the gap (though the crossing (+1/0) lies only 0.09 eV inside the valence band).", "Counting from the valence-band top, the study from r²SCAN+rVV10's energies, in the same gap, has (0/−1) at 0.21 eV; (−1/−2) at 0.98 eV. Not all of that study's levels are settled.", "At a charge of −2, it has 4 Se at 2.60 Å, where In had 4 Se at 2.60 Å. At a charge of −1, with one unpaired electron and 53% of the atoms' spin on three Se and one Ag, it has 4 Se at 2.59 Å, where In had 4 Se at 2.60 Å. At a charge of 0, with two unpaired electrons and 51% of the atoms' spin on four Se and one Ag, it has 4 Se at 2.58 Å, where In had 4 Se at 2.60 Å."], "on_the_method": {"known_error": "This sort of defect wasn't checked systematically, but donors' levels deeper than 0.1 eV were 0.3 eV from measured ones on average, and anion vacancies' 0.5 eV."}}, "run_times": {"this_property": ["Our DFT code, r²SCAN single point, 2 runs (8 atoms): 7 s (4×4×4 k-mesh) and 19 s (200 k-points) on 4 vCPUs (AMD EPYC).", "Our DFT code, r²SCAN single point with band energies, 2 runs (8 atoms, 5×5×5 k-mesh): 12 s (bands at 3 k-points) and 23 s (bands at 97 k-points) on 4 vCPUs (AMD EPYC).", "Our DFT code, HSE06 single point (8 atoms, 75 k-points): 30 s on 16 vCPUs (AMD EPYC).", "Our DFT code, r²SCAN single point with band energies (8 atoms, 5×5×5 k-mesh, bands at 4 k-points): 10 s on 4 vCPUs (AMD EPYC).", "Our DFT code, r²SCAN DFPT Γ-point phonons, permittivity and Born charges with their ground state (8 atoms, 200 k-points, further k-points of its own for the field's response): 5.1 min on 4 vCPUs (Intel Xeon 6975P-C).", "pydefect, finite-size charge corrections, 44 runs: 1 to 4 s each on 4 vCPUs, summing to 78 s.", "Its runs, timed or not, include those on the perfect crystal, and the semilocal search for the defect's structures."]}}